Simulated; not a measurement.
{"formula": "CsSb4O6Cl", "space_group": "P6/mmm", "property": "band gap", "method": {"name": "HSE06, without phonons or spin–orbit coupling, but for the values that name the coupling", "program": "dft", "known_error": "In our tests on 31 oxides and halides of Zn, Cd, Ga, In, Ge, Sn or Sb, HSE06's gap was nearly always narrower than the measured one, by 0.55 eV on average."}, "notes": ["HSE06's band edges were sought on its k-mesh, at points where the ground state's bands lie at or near their edges, and where its own levels pointed to a narrower gap. So a place that symmetry doesn't fix is usually taken from those bands, and is only rough.", "The change that spin–orbit coupling makes to the gap is from HSE06 made self-consistent with it.", "Coordinates of k are in the reciprocal axes of the conventional cell."], "values": {"band_gap_eV": 3.93, "gap_type": "indirect", "valence_top_at": "near k = (0.14, 0, 0)", "conduction_bottom_at": "K", "least_direct_gap_eV": 4.03, "least_direct_gap_at": "K", "band_gap_with_spin_orbit_eV": 3.93, "least_direct_gap_with_spin_orbit_eV": 4.04}, "structure": {"cell": {"a": 5.733, "c": 9.543}, "sites": [["Cs", "1a", 0, 0, 0], ["Sb", "4h", "1/3", "2/3", 0.2958], ["O", "6i", 0.5, 0, 0.1842], ["Cl", "1b", 0, 0, 0.5]], "relaxed_in": "r²SCAN+rVV10", "starting_structure": "a calculated one from the Alexandria database"}, "ground_state": {"method": "r²SCAN+rVV10", "program": "dft", "energy_above_hull_meV_per_atom": 76, "band_gap_eV": 3.26, "band_gap_with_spin_orbit_eV": 3.26, "magnetic_order": "none"}, "run_times": {"this_property": ["HSE06 single point with band energies, 2 runs (12 atoms): 10 s (18 k-points, bands at 1 k-point) and 19 s (32 k-points, bands at 3 k-points) on 16 vCPUs (Intel Xeon).", "HSE06+SOC single point with band energies (12 atoms, 18 k-points, bands at 1 k-point): 36 s on 16 vCPUs (Intel Xeon).", "Together these used 17 vCPU-minutes."]}}